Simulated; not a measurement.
{"formula": "TaVO4", "space_group": "P2/c", "property": "magnetocrystalline anisotropy and orbital moments", "method": {"name": "r²SCAN with spin–orbit coupling, in the projected form, by second variation", "program": "dft", "known_error": "Our tests hardly cover such a crystal, and so don't give its error. r²SCAN has no unique form for spins that can tilt. On 60 random magnets with small cells, in the DFT code but with older PAW data and coarser k-meshes, the spin–orbit part in its multicollinear form, which we trust less, differed from the projected form's by a median of 21%, and had the other sign for 6. In the projected form, second variation came within 10% of self-consistent runs for 56 of the 58 of those that had both."}, "notes": ["Spin–orbit coupling is added to the collinear state by second variation. In r²SCAN the spin moments within atomic spheres are V ±1.51 μB. This calculation leaves out the U, so its moments and gap differ from the ground state's. Without spin–orbit coupling, and on a rough k-mesh, the gap is about 0.9 eV.", "With so heavy an element, second variation can be a third off a self-consistent result.", "The anisotropy is for 0 K, and includes the dipolar energy. We haven't tested the orbital moments against measurements.", "The remaining notes are on the crystal's structure and ground state.", "In our tests on oxides, the gap in r²SCAN with a U missed measured ones by 0.5 eV on average, and was about as often too wide as too narrow.", "r²SCAN+U can choose the wrong magnetic order, or give one to a crystal that really has none."], "caution": "Some of these results are doubtful; see the notes after them.", "values": {"anisotropy_constant_MJ_per_m3": 0.083, "anisotropy_energy_meV_per_magnetic_atom": 0.034, "easy_axis": "[1 0 0.65]", "hard_axis": "[3 0 −4]", "direction_is_clear_of_the_known_error": false, "orbital_moments_μB": {"spins along [1 0 0.65]": {"V": -0.044}, "spins along b": {"V": -0.039}}}, "structure": {"cell": {"a": 4.642, "b": 5.591, "c": 5.062, "beta": 91.29}, "sites": [["Ta", "2e", 0, 0.1758, 0.25], ["V", "2f", 0.5, 0.6532, 0.25], ["O", "4g", 0.224, 0.1158, 0.5813], ["O", "4g", 0.2688, 0.3832, 0.091]], "relaxed_in": "r²SCAN+U (U = 1 eV on V)", "starting_structure": "a calculated one from the Alexandria database"}, "ground_state": {"method": "r²SCAN+U", "program": "dft", "energy_above_hull_meV_per_atom": 0, "magnetic_order": "antiferromagnetic"}, "notes_on_the_results": {"notes": ["In the calculated order, spins are opposed in all of the V–V pairs at 3.06 Å. The real crystal's pattern can be another.", "These values may be far off, even in sign, since it is an insulator whose V has 2 of one spin's d orbitals, and none of the other's, over 80% full.", "The easiest direction comes out as [1 0 0.65]. Spins along b cost 0.0340 meV per magnetic atom more, and along [3 0 −4], the hardest, 0.1184. The barrier between the first two is K = 0.083 MJ/m³. K is less than semilocal functionals usually miss by in an insulator, so which direction is easier isn't settled.", "In meV per magnetic atom, the energy along b less that along [1 0 0.65] is made of +0.0312 from spin–orbit coupling in second variation and +0.0028 from the dipolar fields between the atoms (without a sample's shape). Half the change in each element's spin–orbit energy is Ta +0.0198, V +0.0111, O +0.0004. That splits what two elements cause together equally between them, and would add up to the first part if second order were exact.", "Orbital moments are means over a site's atoms, projected on orthogonalised (Löwdin) atomic orbitals, in second variation, and positive where parallel to the atom's spin.", "The dipolar part is summed over the spin density of the run without spin–orbit coupling. It leaves out each atom's field on itself, taking an atom to be all the points that lie nearest to it. With touching spheres as the atoms, it would be +0.0022 meV per magnetic atom, in place of +0.0028.", "In its projected form, r²SCAN sees the spin density only along the direction that is being tested, so a tilt of the spins away from that direction has no exchange field.", "The finest k-mesh has 600 points, with a smearing of 0.05 eV. The directions are compared by their free energies at that smearing. The PAW data and the cutoff, of 594 eV, are the defaults of the DFT code."]}, "run_times": {"this_property": ["r²SCAN single point, 2 runs (24 atoms, spin-polarised): 44 s (40 k-points) and 50 s (75 k-points) on 4 vCPUs (Intel Xeon).", "NumPy and SciPy, dipolar sum over the spin density: 16 s on 4 vCPUs (Intel Xeon).", "r²SCAN single point with force-theorem magnetic anisotropy, continued from the converged state (24 atoms, 75 k-points, 600-point k-mesh for the non-self-consistent bands, spin-polarised): 9.1 min on 4 vCPUs (Intel Xeon).", "Together these used 44 vCPU-minutes."]}}